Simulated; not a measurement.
{"material": "amorphous SiO₂/largely crystalline HfO₂ with an oxide layer of 75% Lu and 25% Al", "family": "dipole layers between amorphous silica and largely crystalline hafnia", "design": {"dopant": "Al", "codopant": "Lu", "share": 75}, "added_cations_1e14_per_cm2": {"Al": 1.81, "Lu": 5.44}, "method": "Learned potentials made this structure. NEP89 quenched the two films, and PET-MAD relaxed them, and then, with every mass set to 25 u, melted the middle of the stack at 5000 K, held it at 3200 K for 4.5 ps, cooled it to 1400 K in 9 ps and then to 100 K, and relaxed it. r²SCAN at 500 eV (PAW, Γ point, dipole correction) then relaxed it for up to 12 steps, towards 0.12 eV/Å. Atoms tagged 0 stayed where the potentials put them, and those tagged 2 moved as one body. The undoped stacks' and crystalline oxides' values were calculated beforehand in the DFT code, with the same PAW files. A threshold shift is the vacuum step of a blank, which is the same stack with a layer of HfO₂, less this stack's.", "check_against_measurements": "This method missed its check: for six elements, differences between mean shifts were 0.32 V off, where 0.25 was allowed and predicting no change gives 0.44. That supports a large change's direction, and not its size. The other quantities are unchecked. Measured with Al alone, in other stacks: +40 mV for each 10¹⁴/cm² (Suarez-Segovia et al., IEEE Electron Device Letters), and +0.12 V for 0.56 nm of its oxide (Zheng et al., IEEE Transactions on Electron Devices, 2022). No measured shift was compared for Lu.", "limits": "There is no silicon channel, gate metal or fixed charge, and the layer was put at the interface by hand. The potentials have no explicit long-range electrostatics. PET-MAD's energies favour large dipoles more than r²SCAN's do, so it probably exaggerates differences between layers. The slab's free faces can set its gap. The melt's height is fixed by an assumed volume for each oxide, which the added thickness mostly repeats.", "note": "This is one small glass. Its step scatters from glass to glass by 0.6 to 1.2 V, depending on the layer, so only the mean of many is a prediction. A state's shares are as the DFT code divides it among the atoms, and another division would give other shares.", "zero_of_the_shifts": "The blank only adds HfO₂ to HfO₂, which should shift nothing, yet its vacuum step lies 0.26 ± 0.05 V from that of the stack with no layer, for an unknown cause. So the zero of these shifts is unsure by about that much, and those from the blank were mostly more negative than the measured ones. This layer's mean shift is negative from the blank and positive from the stack with no layer, so the calculation doesn't show which way it moves a threshold.", "threshold_shift_of_all_cells_V": {"mean": -0.116, "standard_error": 0.075, "cells": 128, "mean_from_the_stack_with_no_layer": 0.149}, "r2SCAN": {"vacuum_step_hafnia_less_silica_eV": -0.574, "slab_gap_eV": 4.305, "highest_filled_state_shares": {"O": 0.87, "Si": 0.0, "Hf": 0.03, "Lu": 0.09, "Al": 0.0}, "lowest_empty_state_shares": {"O": 0.63, "Si": 0.11, "Hf": 0.11, "Lu": 0.13, "Al": 0.02}, "threshold_shift_V": -0.716, "largest_force_left_eV_per_angstrom": 0.119, "dopants": {"Al": {"effective_coordination_number": 3.97, "oxygen_bond_angstrom": 1.767, "share_of_its_oxygens_on_Si": 0.29, "share_of_its_oxygens_on_Hf": 0.71}, "Lu": {"effective_coordination_number": 4.68, "oxygen_bond_angstrom": 2.166, "share_of_its_oxygens_on_Si": 0.41, "share_of_its_oxygens_on_Hf": 0.67}}, "Si_O_Si_bridges": 41, "oxygens_on_one_Si": 14, "O_O_bonds": 0}, "structure_from_the_learned_potentials": {"cell_angstrom": [10.5, 10.5, 29.0], "elements": "O Si O Si O O O Si Si Si Si O O O O O O O Si O O O O O O O O Si Si O O O Si Si Si Si O O O O O Si O Si Si O O Si O O O Si Si Si O O Si O O O O O O O O O O Si Si O O Si O O O Hf Hf O O O O Hf Hf O O Hf O O O Hf Hf O Hf O O O O O O Hf Hf Hf O Hf Hf O O O O O O O O O Hf Hf Hf O O O O Hf Hf O O O Hf O O Hf O Hf Hf O Hf O O O O Hf O O O O O Lu Al O O O O O Al Lu Lu O Lu Lu O O Lu O O O", "tags": "00011100100010000111001100100010110000110000111000011111110011111011111012211122112222122111112111222211121111111112222122222211112121212212222211111111111111111111", "positions_angstrom": [[5.39, 8.342, 5.838], [2.246, 3.444, 5.922], [2.34, 6.485, 7.906], [3.584, 8.869, 10.971], [9.14, 5.199, 10.712], [9.957, 0.397, 16.052], [1.194, 2.421, 5.204], [0.856, 8.887, 6.42], [7.77, 4.448, 10.137], [4.861, 2.137, 6.536], [2.404, 6.354, 6.277], [0.125, 1.775, 7.529], [9.191, 10.0, 10.744], [1.341, 10.381, 5.983], [5.27, 7.155, 8.153], [6.27, 3.005, 6.548], [5.158, 4.375, 8.396], [3.226, 3.938, 10.002], [2.07, 1.1, 11.076], [8.14, 6.536, 12.939], [3.773, 2.955, 5.629], [7.704, 4.504, 8.432], [7.508, 4.615, 16.308], [3.46, 4.758, 12.676], [3.962, 6.274, 5.908], [1.108, 8.76, 8.018], [2.465, 8.052, 10.112], [6.443, 4.4, 7.401], [5.823, 9.786, 6.451], [7.312, 9.922, 5.862], [7.003, 0.529, 9.843], [1.628, 7.661, 5.682], [6.941, 5.511, 12.779], [6.695, 1.76, 10.827], [0.986, 2.712, 8.509], [5.941, 8.342, 9.009], [6.418, 5.698, 6.409], [5.719, 9.681, 8.08], [1.631, 1.742, 9.643], [10.378, 8.558, 12.594], [4.353, 1.982, 8.087], [0.433, 1.247, 6.026], [5.031, 0.62, 5.978], [8.786, 10.09, 6.415], [9.998, 1.252, 14.695], [5.041, 8.55, 10.341], [8.637, 4.118, 19.77], [1.553, 7.498, 8.919], [9.752, 8.802, 6.152], [9.444, 0.815, 5.563], [1.853, 4.984, 5.586], [2.652, 4.002, 11.529], [0.145, 5.128, 10.143], [7.472, 7.74, 19.198], [0.855, 0.379, 11.779], [3.252, 10.478, 10.935], [10.019, 10.052, 12.162], [5.307, 2.51, 10.408], [0.121, 3.906, 9.156], [8.699, 10.322, 8.031], [7.508, 8.416, 9.415], [6.671, 5.147, 11.164], [6.827, 0.589, 15.855], [0.372, 6.62, 9.588], [2.5, 2.424, 11.985], [2.088, 3.343, 7.52], [1.166, 4.837, 11.391], [8.152, 9.95, 9.516], [4.458, 3.173, 9.22], [7.861, 2.887, 10.524], [6.608, 1.278, 12.319], [5.295, 6.881, 6.551], [1.66, 6.281, 13.874], [7.728, 0.577, 23.792], [7.399, 9.327, 21.978], [4.455, 5.781, 19.505], [9.433, 7.049, 16.792], [0.923, 0.551, 20.115], [10.168, 0.582, 23.741], [4.871, 9.333, 21.782], [3.574, 8.212, 12.454], [1.668, 4.301, 18.274], [1.037, 4.077, 22.267], [2.477, 4.075, 23.794], [4.918, 7.581, 23.74], [8.873, 5.827, 23.367], [0.716, 4.272, 20.111], [7.727, 4.077, 23.796], [2.15, 2.327, 21.98], [9.714, 2.264, 19.585], [3.63, 6.636, 13.612], [3.919, 7.094, 15.598], [7.182, 3.995, 18.262], [4.76, 2.179, 14.861], [2.478, 0.576, 23.793], [5.684, 2.542, 17.943], [9.901, 5.498, 14.999], [5.982, 0.626, 20.152], [7.4, 2.328, 21.98], [3.622, 5.826, 23.368], [3.623, 9.325, 23.367], [6.287, 4.078, 22.269], [5.574, 5.6, 17.906], [2.826, 7.867, 17.418], [5.002, 9.418, 19.416], [2.15, 9.327, 21.979], [3.398, 3.849, 19.384], [3.766, 7.793, 19.354], [0.932, 1.831, 14.318], [1.917, 4.309, 16.117], [1.493, 9.29, 18.167], [9.438, 8.686, 17.852], [4.242, 9.453, 17.451], [9.047, 0.356, 19.409], [9.751, 5.866, 19.797], [1.036, 0.577, 22.268], [8.873, 2.327, 23.369], [10.168, 4.082, 23.738], [10.122, 2.334, 21.783], [6.126, 7.408, 20.102], [7.728, 7.577, 23.793], [1.037, 7.577, 22.265], [8.873, 9.327, 23.368], [2.477, 7.575, 23.792], [10.121, 9.336, 21.782], [10.121, 5.836, 21.782], [1.936, 0.716, 18.234], [0.726, 7.427, 20.138], [8.726, 7.83, 20.212], [10.346, 9.224, 19.649], [2.15, 5.825, 21.979], [4.805, 2.346, 19.731], [6.287, 7.577, 22.268], [2.802, 1.478, 16.621], [6.286, 0.576, 22.267], [3.638, 0.724, 19.252], [7.4, 5.826, 21.981], [10.168, 7.582, 23.738], [8.055, 6.394, 18.391], [3.622, 2.326, 23.369], [4.872, 2.332, 21.785], [4.917, 4.081, 23.74], [4.918, 0.578, 23.74], [4.871, 5.835, 21.784], [2.816, 5.971, 18.166], [2.676, 2.683, 14.888], [8.606, 4.242, 14.98], [7.403, 4.158, 13.623], [0.756, 2.407, 18.241], [8.932, 2.53, 14.861], [1.042, 7.254, 16.357], [7.812, 7.466, 15.83], [1.152, 5.733, 15.451], [8.31, 0.17, 17.326], [10.177, 6.594, 12.868], [5.956, 4.112, 20.081], [6.776, 1.957, 14.205], [6.109, 6.339, 15.922], [10.456, 5.482, 17.915], [6.832, 9.032, 18.425], [4.932, 0.986, 16.615], [9.351, 0.406, 13.395], [5.652, 6.075, 13.663], [8.371, 2.364, 18.021]]}, "structure_after_r2SCAN": {"cell_angstrom": [10.5, 10.5, 29.0], "elements": "O Si O Si O O O Si Si Si Si O O O O O O O Si O O O O O O O O Si Si O O O Si Si Si Si O O O O O Si O Si Si O O Si O O O Si Si Si O O Si O O O O O O O O O O Si Si O O Si O O O Hf Hf O O O O Hf Hf O O Hf O O O Hf Hf O Hf O O O O O O Hf Hf Hf O Hf Hf O O O O O O O O O Hf Hf Hf O O O O Hf Hf O O O Hf O O Hf O Hf Hf O Hf O O O O Hf O O O O O Lu Al O O O O O Al Lu Lu O Lu Lu O O Lu O O O", "tags": "00011100100010000111001100100010110000110000111000011111110011111011111012211122112222122111112111222211121111111112222122222211112121212212222211111111111111111111", "positions_angstrom": [[5.39, 8.342, 5.838], [2.246, 3.444, 5.922], [2.34, 6.485, 7.906], [3.582, 8.908, 10.93], [9.121, 5.212, 10.708], [10.075, 0.761, 15.997], [1.194, 2.421, 5.204], [0.856, 8.887, 6.42], [7.74, 4.466, 10.112], [4.861, 2.137, 6.536], [2.404, 6.354, 6.277], [0.125, 1.775, 7.529], [9.162, 10.109, 10.738], [1.341, 10.381, 5.983], [5.27, 7.155, 8.153], [6.27, 3.005, 6.548], [5.158, 4.375, 8.396], [3.222, 3.937, 9.974], [2.054, 1.078, 11.05], [7.859, 6.81, 12.598], [3.773, 2.955, 5.629], [7.704, 4.504, 8.432], [7.204, 4.782, 15.991], [3.339, 4.67, 12.712], [3.962, 6.274, 5.908], [1.108, 8.76, 8.018], [2.478, 8.047, 10.092], [6.443, 4.4, 7.401], [5.823, 9.786, 6.451], [7.312, 9.922, 5.862], [6.988, 0.595, 9.753], [1.628, 7.661, 5.682], [6.774, 5.662, 12.562], [6.689, 1.774, 10.798], [0.986, 2.712, 8.509], [5.941, 8.342, 9.009], [6.418, 5.698, 6.409], [5.719, 9.681, 8.08], [1.604, 1.74, 9.637], [10.235, 8.657, 12.639], [4.353, 1.982, 8.087], [0.433, 1.247, 6.026], [5.031, 0.62, 5.978], [8.786, 10.09, 6.415], [9.904, 1.552, 14.566], [5.041, 8.556, 10.333], [8.286, 4.327, 19.394], [1.553, 7.498, 8.919], [9.752, 8.802, 6.152], [9.444, 0.815, 5.563], [1.853, 4.984, 5.586], [2.614, 3.963, 11.48], [0.132, 5.119, 10.137], [7.161, 7.955, 18.82], [0.868, 0.355, 11.793], [3.252, 10.504, 10.831], [9.959, 10.15, 12.176], [5.301, 2.536, 10.41], [0.121, 3.906, 9.156], [8.699, 10.322, 8.031], [7.505, 8.448, 9.427], [6.557, 5.222, 10.957], [6.524, 0.696, 15.622], [0.369, 6.629, 9.615], [2.517, 2.389, 11.951], [2.088, 3.343, 7.52], [1.157, 4.758, 11.33], [8.131, 9.991, 9.513], [4.461, 3.173, 9.213], [7.848, 2.922, 10.549], [6.59, 1.22, 12.259], [5.295, 6.881, 6.551], [1.465, 6.352, 13.557], [7.363, 0.763, 23.399], [7.035, 9.513, 21.585], [4.133, 5.956, 19.17], [9.219, 7.305, 16.425], [0.607, 0.768, 19.674], [9.804, 0.768, 23.348], [4.506, 9.519, 21.389], [3.518, 8.344, 12.43], [1.358, 4.525, 17.95], [0.673, 4.263, 21.874], [2.112, 4.261, 23.401], [4.554, 7.767, 23.347], [8.509, 6.013, 22.974], [0.343, 4.448, 19.743], [7.363, 4.263, 23.403], [1.786, 2.513, 21.586], [9.414, 2.476, 19.227], [3.438, 6.689, 13.456], [3.692, 7.166, 15.351], [6.816, 4.139, 17.937], [4.592, 2.419, 14.617], [2.113, 0.762, 23.4], [5.335, 2.731, 17.588], [9.675, 5.629, 14.705], [5.542, 0.801, 19.766], [7.035, 2.514, 21.587], [3.258, 6.012, 22.975], [3.258, 9.511, 22.974], [5.923, 4.264, 21.876], [5.275, 5.769, 17.587], [2.538, 8.051, 17.111], [4.679, 9.584, 19.006], [1.785, 9.513, 21.586], [3.044, 4.064, 19.063], [3.43, 7.99, 19.051], [0.636, 2.355, 13.984], [1.725, 4.496, 15.83], [1.231, 9.46, 17.802], [9.189, 8.956, 17.456], [4.033, 9.491, 17.037], [8.721, 0.56, 19.087], [9.395, 6.072, 19.413], [0.672, 0.763, 21.875], [8.509, 2.513, 22.976], [9.804, 4.268, 23.344], [9.758, 2.52, 21.39], [5.807, 7.612, 19.699], [7.364, 7.763, 23.4], [0.673, 7.763, 21.872], [8.508, 9.513, 22.975], [2.113, 7.761, 23.398], [9.757, 9.522, 21.389], [9.757, 6.022, 21.389], [1.407, 0.929, 17.531], [0.391, 7.612, 19.748], [8.412, 8.024, 19.826], [10.076, 9.444, 19.279], [1.785, 6.011, 21.586], [4.37, 2.5, 19.331], [5.923, 7.763, 21.874], [2.456, 1.493, 15.983], [5.922, 0.762, 21.874], [3.273, 0.993, 18.506], [7.036, 6.012, 21.588], [9.804, 7.768, 23.345], [7.744, 6.656, 17.952], [3.258, 2.512, 22.976], [4.508, 2.518, 21.392], [4.553, 4.267, 23.347], [4.554, 0.764, 23.346], [4.507, 6.021, 21.391], [2.508, 6.175, 17.854], [2.545, 2.986, 14.456], [8.402, 4.383, 14.778], [7.35, 4.319, 13.331], [0.43, 2.676, 17.844], [8.68, 2.652, 14.803], [0.804, 7.446, 15.964], [7.649, 7.658, 15.388], [0.924, 5.881, 15.144], [8.07, 0.38, 17.018], [9.888, 6.701, 12.655], [5.592, 4.269, 19.717], [6.581, 2.124, 14.065], [5.918, 6.577, 15.682], [10.163, 5.714, 17.549], [6.563, 9.266, 18.064], [4.573, 1.114, 16.329], [9.314, 0.53, 13.389], [5.467, 6.132, 13.449], [8.05, 2.535, 17.678]]}, "run_times": ["melt and quench of 2 cells with the learned potential PET-MAD, 64 runs (164 atoms): 2,341 to 5,345 s each on 4 vCPUs (AMD EPYC, Intel Xeon).", "r²SCAN relaxation, 128 runs (164 atoms): 129 to 1,800 s each on 16 vCPUs (AMD EPYC, Intel Xeon).", "HSE06 single point, 4 runs (164 atoms): 453 to 1,175 s each on 16 vCPUs (AMD EPYC, Intel Xeon)."]}